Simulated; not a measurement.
{"step": "AlHCl* → AlCl* + H*", "face": "IrAl(110)", "about": "Part of a network of reactions for the thermal atomic layer deposition of IrAl on itself. The slab was cut from the crystal at rev-vdW-DF2's lattice (a = 3.006 Å), and is 6.5 Å thick, with its lowest 50% of atoms held and Al and Ir outermost. In rev-vdW-DF2 it had the lowest surface energy, by only 1 to 3%, of 8 endings of 5 low-index faces that aren't polar, each in its smallest cell, at chemical potentials midway between those of the film's equilibria with its two neighbouring solids. In rev-vdW-DF2's tests of this slab with Cl, CO and an adatom, a finer k-mesh than the energies' moved an energy of adsorption by up to 0.04 eV (2.2%), a wider cell (where the site was the same) by 0.02 eV (1.0%), and more held layers by 0.08 eV (4.1%), where the percentages are of those energies' mean size.", "method": "Plane-wave PAW DFT in our DFT code. rev-vdW-DF2 made the structures and vibrations, from starts that learned potentials proposed, and r²SCAN+rVV10, optB88-vdW and RPBE are single points on those structures. optB88-vdW is close kin to rev-vdW-DF2, so their agreement shows little, and RPBE has no dispersion, so it binds large fragments too weakly. A star marks what is adsorbed. Each fragment is alone in its cell on a clean face, where a film that grows is crowded and rough. Energies are electronic, with no zero-point energy unless they say so. The slab is Al32Ir32, with its lowest 32 atoms held, in a cell of 1.02 nm² by 22.5 Å, with a dipole correction. Its k-mesh is 2×2 shifted for structures and 3×3 for energies, which are extrapolated from a Gaussian smearing of 0.2 eV. Each energy had a search for lower electronic states. rev-vdW-DF2's also tested for a magnet, and the other methods have spin only where it found one. Wavenumbers are with the slab held still, so by the reduced mass the stretch of a bond to one of its atoms is too low, by up to about half where that atom is much the lighter. Reactants and products are each at their lowest found, and apart, from runs that aren't among those timed here. Atoms count as bonded within 1.22 times the sum of their covalent radii plus 0.1 Å, and hollows of different stacking aren't told apart.", "search": "The learned potential PET-MAD began 18 scans and 40 guesses with the bonds half made, and refined the lowest, which it also tried at 24 other places. Another learned potential climbed from 32 copies of the lowest tops. DFT tried 1 of the lowest paths, and a lower one may exist. Moves between sites and conformers are taken to be faster than the step. One calculator jumped between all these structures, which is the likely cause of any warning on its trajectory's energy.", "known_errors": ["Against 15 barriers of small molecules on Ru, Rh, Ir and NiAl, derived from measurements (three are those of functionals that match molecular beams, one of them RPBE), the mean absolute error was 0.41 eV (46% of the mean size) in rev-vdW-DF2, 0.50 (55%) in r²SCAN+rVV10, 0.35 (39%) in optB88-vdW and 0.16 (18%) in RPBE. On average rev-vdW-DF2 put the 7 from the gas 0.56 eV (77%) too low, the 5 splittings on the surface 0.29 eV (31%) too low and the 3 recombinations 0.28 eV (22%) too high. In rev-vdW-DF2, 29 differences between them of over 0.2 eV (0.87 on average) were 58% off, and 86% had the right sign. So rev-vdW-DF2 missed our pass mark (0.2 eV and 25%, with differences under 50% off and 85% right in sign). RPBE met it. Trends between faces are barely tested. No measured case had a halogen, a precursor or a large ligand, or was on Mo or a silicide.", "In all 26 whole reactions that were checked against tabulated enthalpies (of metal halides, carbonyls and RuO₄), all four methods put the way from the gaseous precursor to the film too far uphill, by a mean 1.6 to 1.9 eV a molecule (47% to 57% of the mean size). Their spread doesn't show this error, and how it's shared among the steps is unknown.", "A random 162 steps were searched again on PET-MAD alone, about three times as hard and from another seed. In rev-vdW-DF2 its top was over 0.1 eV lower (about 14% of a typical barrier) in 24, and that much higher in 11. Only 10 of the lower ones were converged saddles that lead to the products, and those were at most 0.5 eV lower.", "As a test of the program alone, VASP made r²SCAN+rVV10 single points on the same structures for 1099 steps of smaller fragments without spin. Its barriers differed from our DFT code's by a mean 0.004 eV (0.6% of their mean size), and by at most 0.03."], "outcome": "The top is a saddle that was converged on DFT's forces, with a negative curvature along its mode. DFT relaxations from its two sides gave the structures before and after it. Those could stop at 0.05 eV/Å, so either may be a shelf and no true minimum. The Al–H distance is already 2.13 Å in the minimum before this saddle, as such a bond is stretched in the reactant too.", "top_above_the_reactants_eV": {"rev-vdW-DF2": 0.12, "r²SCAN+rVV10": 0.14, "optB88-vdW": 0.14, "RPBE": 0.13, "range": "0.02 eV, 15% of their mean size (0.02 eV without RPBE)"}, "reaction_energy_eV": {"rev-vdW-DF2": -0.14, "r²SCAN+rVV10": -0.1, "optB88-vdW": -0.15, "RPBE": -0.13, "range": "0.05 eV, 38% of their mean size (0.05 eV without RPBE)", "signs": "agree"}, "rates": {"about": "By transition-state theory, at kT/h over the highest in free energy of the top and the two sides, with no tunnelling, diffusion or count of equivalent paths. Where two fragments meet, a constant is per site, and is to be multiplied by both coverages. The adsorbate's atoms vibrate harmonically on a rigid slab, with imaginary modes and those under 50 cm⁻¹ raised to that, which understates the entropy of what is loosely bound.", "°C": [200, 300, 400], "forward": {"rev-vdW-DF2_zero_point_change_to_the_top_eV": -0.05, "rev-vdW-DF2_prefactor_over_the_top_at_300_°C_per_s": "9.6e+12", "log10_rate_constant_per_s": {"rev-vdW-DF2": [12.2, 12.4, 12.5], "r²SCAN+rVV10": [12.0, 12.2, 12.4], "optB88-vdW": [12.0, 12.2, 12.4], "RPBE": [12.1, 12.3, 12.5], "range": [0.2, 0.2, 0.1], "range_without_RPBE": [0.2, 0.2, 0.1]}}, "backward": {"rev-vdW-DF2_zero_point_change_to_the_top_eV": -0.05, "rev-vdW-DF2_prefactor_over_the_top_at_300_°C_per_s": "6.4e+12", "log10_rate_constant_per_s": {"rev-vdW-DF2": [10.5, 11.0, 11.3], "r²SCAN+rVV10": [10.7, 11.1, 11.4], "optB88-vdW": [10.2, 10.7, 11.1], "RPBE": [10.6, 11.0, 11.3], "range": [0.5, 0.4, 0.3], "range_without_RPBE": [0.5, 0.4, 0.3]}}}, "in_rev-vdW-DF2": {"apart": {"AlHCl*": "Al to 2 Al and 2 Ir; H to 1 Ir", "AlCl*": "Al to 2 Al and 2 Ir", "H*": "H to 1 Ir"}, "along_the_path": {"before": {"eV_against_the_top_on_the_structures_mesh": -0.14, "parting_Al1–H3_Å": 2.13, "bonded": "Al to 2 Al and 2 Ir; H to 1 Ir"}, "top": {"eV_against_the_top_on_the_structures_mesh": 0.0, "parting_Al1–H3_Å": 2.92, "bonded": "Al to 2 Al and 2 Ir; H to 1 Ir"}, "after": {"eV_against_the_top_on_the_structures_mesh": -0.02, "parting_Al1–H3_Å": 3.2, "bonded": "Al to 2 Al and 2 Ir; H to 2 Ir"}}, "at_the_top": {"bonds_to_the_slab_Å": {"Al1–Ir(s)": [2.41, 2.47], "Al1–Al(s)": [2.9, 2.91], "H3–Ir(s)": [1.69]}, "own_bonds_Å": {"Al1–Cl2": 2.1}, "bader_charge_e": 1.02, "bader_charges_e": {"Al1": 1.94, "Cl2": -0.8, "H3": -0.12}, "work_function_eV": {"clean": 5.22, "with_it": 5.38}, "d_band_centre_of_the_bonded_atoms_when_clean_eV": -1.69, "largest_move_of_a_slab_atom_Å": 0.19, "wavenumbers_cm-1": "376i 38 58 144 191 202 219 580 1675", "structure_Å": "Al1 0.00 0.00 1.80; Cl2 -0.06 -0.06 3.90; H3 -1.74 -2.24 1.11; Al(s) -1.85 1.22 -0.09; Al(s) 1.76 -1.33 -0.09; Ir(s) 0.80 1.15 -0.16; Ir(s) -0.94 -1.33 -0.06"}}, "doubts": ["Some of these results are doubtful; see the notes after them."], "notes_on_the_results": {"doubts": ["AlHCl* is 0.77 eV higher in rev-vdW-DF2 in the lowest pose found with no bond past the usual limit."]}, "run_times": ["a search for a fragment's poses with the learned potential PET-MAD (67 atoms): 111 s on 16 vCPUs (AMD EPYC).", "a search for a step's saddles with the learned potential PET-MAD (67 atoms): 663 s on 16 vCPUs (AMD EPYC).", "rev-vdW-DF2 search for a saddle and its ends in our DFT code, with the learned potential PET-MAD choosing the steps, 2 runs (67 atoms): 86 to 194 s each on 16 vCPUs (AMD EPYC, Intel Xeon).", "rev-vdW-DF2 relaxation of a slab in our DFT code (64 atoms): 18 s on 16 vCPUs (AMD EPYC).", "rev-vdW-DF2 single point on a slab in our DFT code, with a search for lower electronic states, 3 runs (64 to 67 atoms): 18 to 173 s each on 16 vCPUs (AMD EPYC).", "r²SCAN+rVV10 single point on a slab in our DFT code, with a search for lower electronic states, 2 runs (64 to 67 atoms): 67 to 84 s each on 16 vCPUs (AMD EPYC).", "optB88-vdW single point on a slab in our DFT code, with a search for lower electronic states, 2 runs (64 to 67 atoms): 24 to 29 s each on 16 vCPUs (AMD EPYC).", "RPBE single point on a slab in our DFT code, with a search for lower electronic states, 2 runs (64 to 67 atoms): 18 to 24 s each on 16 vCPUs (AMD EPYC).", "searches for saddles and their ends with a learned potential, and not DFT (67 atoms): 3 s on one shared H100.", "rev-vdW-DF2 force constants of an adsorbate by finite differences in our DFT code (67 atoms): 136 s on 16 vCPUs (AMD EPYC)."]}